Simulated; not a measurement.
{"series": "TiBr4* + SiCl3* → TiBr3* + SiBrCl3*, on the clean faces of conductors", "what_changes": "the face", "about": "These values are gathered from the members' own records, and the series may have further members that aren't given here. A pair of members is compared in the methods that have both. The methods disagree on it if two put it in opposite orders, each by more than any stated margin, and it's otherwise too close to tell if one is within that margin. Signs are counted likewise. A percentage is null where the mean size is within the margin. Agreement between methods doesn't show that they're right.", "quantities": [{"quantity": "the reaction's energy, in eV", "methods_and_checks": ["Plane-wave PAW DFT. rev-vdW-DF2 made the structures and vibrations, from starts that learned potentials proposed, and r²SCAN+rVV10, optB88-vdW and RPBE are single points on those structures. optB88-vdW is close kin to rev-vdW-DF2, so their agreement shows little, and RPBE has no dispersion, so it binds large fragments too weakly. A star marks what is adsorbed. Each fragment is alone in its cell on a clean face, where a film that grows is crowded and rough. Energies are electronic, with no zero-point energy unless they say so. Against 9 binding energies of H, O and small molecules on Ru, Rh and Ir, derived from measurements, the mean absolute error was 0.33 eV (29% of the mean size) in rev-vdW-DF2, 0.49 (43%) in r²SCAN+rVV10, 0.33 (29%) in optB88-vdW and 0.29 (25%) in RPBE. In rev-vdW-DF2, all of them were too strong. RPBE's error is mostly that of NH₃ and two alkanes, which it binds too weakly or not at all. In rev-vdW-DF2, 7 differences between them of over 0.2 eV (0.61 on average) were 25% off, and 100% had the right sign. So rev-vdW-DF2 missed our pass mark (0.2 eV and 25%, with differences under 50% off and 85% right in sign). Trends between faces are barely tested. No measured case had a halogen, a precursor or a large ligand, or was on Mo or a compound. In all 26 whole reactions that were checked against tabulated enthalpies (of metal halides, carbonyls and RuO₄), all four methods put the way from the gaseous precursor to the film too far uphill, by a mean 1.6 to 1.9 eV a molecule (47% to 57% of the mean size). Their spread doesn't show this error, and how it's shared among the steps is unknown."], "members": [{"member": "C49-TiSi₂(021)", "note": "TiBr4* is taken as it lands from the gas, with no full bond from its Ti to the slab. A form with one may be much lower, and may be the one in which it lands on another face. SiBrCl3* is taken as it lands from the gas, with no full bond from its Si to the slab. A form with one may be much lower, and may be the one in which it lands on another face. TiBr3* moves an atom of the slab by 1.33 Å, so it doesn't simply lie on the face as that was cut.", "rev-vdW-DF2": -0.23, "r²SCAN+rVV10": -0.31, "optB88-vdW": -0.14, "RPBE": 0.2}, {"member": "C54-TiSi₂(111)", "note": "SiBrCl3* is taken as it lands from the gas, with no full bond from its Si to the slab. A form with one may be much lower, and may be the one in which it lands on another face.", "rev-vdW-DF2": 0.68, "r²SCAN+rVV10": 0.61, "optB88-vdW": 0.68, "RPBE": 0.19}, {"member": "C54-TiSi₂(131)", "note": "SiBrCl3* is taken as it lands from the gas, with no full bond from its Si to the slab. A form with one may be much lower, and may be the one in which it lands on another face.", "rev-vdW-DF2": 1.69, "r²SCAN+rVV10": 1.58, "optB88-vdW": 1.53, "RPBE": 0.98}, {"member": "TiSi(210)", "note": "SiBrCl3* is taken as it lands from the gas, with no full bond from its Si to the slab. A form with one may be much lower, and may be the one in which it lands on another face.", "r²SCAN+rVV10": 1.3, "optB88-vdW": 1.48, "RPBE": 0.72}]}, {"quantity": "the barrier, as the rise from the reactants to the highest of them, the top and the products, in eV", "methods_and_checks": ["Plane-wave PAW DFT. rev-vdW-DF2 made the structures and vibrations, from starts that learned potentials proposed, and r²SCAN+rVV10, optB88-vdW and RPBE are single points on those structures. optB88-vdW is close kin to rev-vdW-DF2, so their agreement shows little, and RPBE has no dispersion, so it binds large fragments too weakly. A star marks what is adsorbed. Each fragment is alone in its cell on a clean face, where a film that grows is crowded and rough. Energies are electronic, with no zero-point energy unless they say so. Against 15 barriers of small molecules on Ru, Rh, Ir and NiAl, derived from measurements (three are those of functionals that match molecular beams, one of them RPBE), the mean absolute error was 0.41 eV (46% of the mean size) in rev-vdW-DF2, 0.50 (55%) in r²SCAN+rVV10, 0.35 (39%) in optB88-vdW and 0.16 (18%) in RPBE. On average rev-vdW-DF2 put the 7 from the gas 0.56 eV (77%) too low, the 5 splittings on the surface 0.29 eV (31%) too low and the 3 recombinations 0.28 eV (22%) too high. In rev-vdW-DF2, 29 differences between them of over 0.2 eV (0.87 on average) were 58% off, and 86% had the right sign. So rev-vdW-DF2 missed our pass mark (0.2 eV and 25%, with differences under 50% off and 85% right in sign). RPBE met it. Trends between faces are barely tested. No measured case had a halogen, a precursor or a large ligand, or was on Mo or a silicide. In all 26 whole reactions that were checked against tabulated enthalpies (of metal halides, carbonyls and RuO₄), all four methods put the way from the gaseous precursor to the film too far uphill, by a mean 1.6 to 1.9 eV a molecule (47% to 57% of the mean size). Their spread doesn't show this error, and how it's shared among the steps is unknown."], "members": [{"member": "C49-TiSi₂(021)", "note": "On the lowest proposed path DFT couldn't converge this step's saddle, so the barrier is only an estimate, which may be too high or too low. Further bonds part past its top. TiBr4* is taken as it lands from the gas, with no full bond from its Ti to the slab. A form with one may be much lower, and may be the one in which it lands on another face. SiBrCl3* is taken as it lands from the gas, with no full bond from its Si to the slab. A form with one may be much lower, and may be the one in which it lands on another face. TiBr3* moves an atom of the slab by 1.33 Å, so it doesn't simply lie on the face as that was cut. ", "rev-vdW-DF2": 0.0, "r²SCAN+rVV10": 0.0, "optB88-vdW": 0.0, "RPBE": 0.2}, {"member": "C54-TiSi₂(111)", "note": "Further bonds part past its top. SiBrCl3* is taken as it lands from the gas, with no full bond from its Si to the slab. A form with one may be much lower, and may be the one in which it lands on another face. ", "rev-vdW-DF2": 1.59, "r²SCAN+rVV10": 1.79, "optB88-vdW": 1.53, "RPBE": 1.78}, {"member": "C54-TiSi₂(131)", "note": "Further bonds part past its top. SiBrCl3* is taken as it lands from the gas, with no full bond from its Si to the slab. A form with one may be much lower, and may be the one in which it lands on another face.", "rev-vdW-DF2": 1.69, "r²SCAN+rVV10": 1.58, "optB88-vdW": 1.53, "RPBE": 0.98}, {"member": "TiSi(210)", "note": "On the lowest proposed path DFT couldn't converge this step's saddle, so the barrier is only an estimate, which may be too high or too low. SiBrCl3* is taken as it lands from the gas, with no full bond from its Si to the slab. A form with one may be much lower, and may be the one in which it lands on another face.", "r²SCAN+rVV10": 1.3, "optB88-vdW": 1.48, "RPBE": 1.27}]}]}